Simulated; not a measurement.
{"subject": "Diffusion of one Pd adatom on bare θ-TaN(0001), ending in Ta", "series": ["Adatoms on bare θ-TaN(0001), ending in Ta, in which the adatom changes", "Pd adatoms on bare faces of compounds and semiconductors, in which the substrate changes"], "substrate": "The cell has Ta₄₈N₃₆ and one adatom, in 10.15 × 10.15 Å at 120°, and is 24.1 Å high. The slab was cut from the bulk crystal, with 7 atomic layers, and Ta outermost on both sides. The lowest 3 are held at the bulk's places. Its lattice constants are r²SCAN+rVV10's. θ-TaN has the structure of WC, and isn't the usual hexagonal phase, ε. Barrier films are mostly cubic or amorphous. The clean slab was relaxed in each semilocal method, also from one random shake, which found nothing lower by over 0.02 eV.", "method": {"rev-vdW-DF2": "Plane-wave PAW in the DFT code, with a cutoff of 510 eV (the middle of a smooth one), 3 × 3 k-points centred on Γ, Gaussian smearing of 0.15 eV extrapolated to zero, and a dipole correction. Sites and saddles were run without spin, unless a test of each found a lower magnetic state. Each site and saddle is converged to 0.03 eV/Å on DFT's own forces, and each saddle's DFT curvature along its path is negative or nearly zero, unless a doubt says otherwise. Forces had an SCF tolerance of 1e-6 eV an atom, which is looser than the default. Each energy had the default, and the program's search for lower electronic states. In a magnetic slab that search keeps the order of the slab's moments.", "r²SCAN+rVV10": "Converged in the same way in the same cell, with a cutoff of 510 eV. Its points began at rev-vdW-DF2's, and it had no search of its own for other sites or paths.", "RPBE": "Converged in the same way in the same cell, with a cutoff of 510 eV. Its points began at rev-vdW-DF2's, and it had no search of its own for other sites or paths.", "search": "The learned potential PET-MAD-S v1.6.0 and then PET-OMAD-S v1.0.0, corrected to this case's 17 rev-vdW-DF2 points, proposed the structures. From 6 unlike places it found 2 sites and traced 2 paths between sites. Exchange with the surface's atoms isn't covered. Every energy here is DFT's, but which sites a saddle joins, and the stability of each point in other directions, rest on that corrected potential.", "left_out": "The energies have no zero-point or thermal part, and no spin–orbit coupling. The cell is neutral, and the surface has no defects but those named."}, "known_errors": ["Against 87 measured barriers on flat faces, mostly of metals, r²SCAN+rVV10's median error is 26% (0.08 eV), more often too high than too low, which misses our mark of 20%. Between cases that share an adatom or a substrate and differ by over 0.1 eV, it has the right order in 169 of 186 pairs, with a mean error of 47% of the mean difference. The measurements have errors too, and those of different laboratories sometimes differ severalfold. Only 9 of them aren't on metals (Ge(001), Si(001), TiO2(110), graphene), and there the median error is 31% (0.09 eV), or 26% in PBEsol.", "Against 26 measured adsorption energies of metal atoms, nearly all on metals, r²SCAN+rVV10's median error is 26% (0.53 eV; always guessing the measured median gives 15%), and it binds too strongly in 21. That misses our mark of 10%.", "A harder search from other starts, begun on another potential, was made for 19 random cases of this sort (4 slower ones, on the less symmetric faces above all, had not ended, and may do worse). It changed 1 of 18 barriers by over 0.03 eV (+0.12 eV), and 3 more had a value in only one of the searches. Rearranged structures are only met by chance, and it met one over 0.1 eV below the usual search's lowest in 4 of those cases. In one its lowest site was 0.1 eV (3%) lower.", "Thicker or wider slabs of this sort weren't tried with an adatom."], "meanings": "An adsorption energy is from the clean slab and the free atom, and is negative where the atom binds. A barrier for hopping is the highest saddle on the lowest route that was found from the adatom's lowest site to a copy of it, less that site's energy. A structure counts as rearranged, and not as a site, if an atom of the slab has left its place, or if the adatom lies over 2 Å below where it would touch the slab from above (by covalent radii).", "doubts": ["Some of these results are doubtful; see the notes after them."], "energies_eV": {"barrier for hopping, in the easiest direction": {"rev-vdW-DF2": 0.4, "r²SCAN+rVV10": 0.395, "RPBE": 0.346}, "adsorption energy": {"rev-vdW-DF2": -5.08, "r²SCAN+rVV10": -5.385, "RPBE": -4.337}}, "agreement_between_methods": ["The barrier for hopping spans 0.054 eV among these 3 methods, or 14% of their mean size.", "The adsorption energy spans 1.048 eV among these 3 methods, or 21% of their mean size.", "They agree on the sign of each energy that more than one of them gives."], "rates_per_second": {"about": "At 25, 100, 250 and 400 °C, for crossing one copy of that saddle from the site that its barrier counts from, by transition-state theory with no tunnelling or recrossing. Every method takes rev-vdW-DF2's prefactors, which treat the adatom alone, on a held slab, as a quantum harmonic oscillator. The prefactors haven't been checked against measurements, and an error of 0.1 eV in a barrier changes a rate 49-fold at 25 °C and 5.6-fold at 400 °C.", "hopping, in the easiest direction": {"prefactor": "2.4e12, 2.4e12, 2.4e12, 2.4e12 (from vibrations of 2.5, 2.5 and 5.3 THz at the site, and 2.7 and 5.2 THz across the saddle)", "rev-vdW-DF2": "4.2e5, 9.6e6, 3.4e8, 2.4e9", "r²SCAN+rVV10": "5.1e5, 1.1e7, 3.8e8, 2.7e9", "RPBE": "3.4e6, 5.1e7, 1.1e9, 6.2e9", "fastest_over_slowest": "8.2, 5.4, 3.3, 2.5"}}, "routes_in_rev-vdW-DF2": {"barrier for hopping, in the easiest direction": "Routes of this height span the whole plane. On the corrected potential one of them has 2 moves, of 1.7 and 1.7 Å, and advances by (0.0, -2.9) Å."}, "sites_and_saddles_in_rev-vdW-DF2": {"lowest site": {"nearest_neighbours_A": "3 Ta at 2.61", "height_over_the_clean_slab's_outermost_atom_A": 1.98, "most_displaced_atom_of_the_slab": "Ta, by 0.04 Å", "adatom's_Bader_charge_e": -0.7, "adatom's_Hirshfeld_moment_muB": 0.0, "change_in_the_work_function_eV": -0.39, "atoms_around_the_adatom_A": "Pd 0.00 0.00 0.00; Ta 1.73 0.00 -1.96; Ta -0.86 -1.50 -1.96; Ta -0.86 1.50 -1.96; N 0.00 0.00 -3.42; Ta 1.69 2.93 -1.97; Ta 1.69 -2.93 -1.97; Ta -3.38 0.00 -1.97"}, "saddle of the hop": {"energy_over_the_lowest_site_eV": 0.4, "nearest_neighbours_A": "2 Ta at 2.56, 1 Ta at 2.93", "height_over_the_clean_slab's_outermost_atom_A": 2.03, "most_displaced_atom_of_the_slab": "Ta, by 0.05 Å", "adatom's_Bader_charge_e": -0.69, "adatom's_Hirshfeld_moment_muB": 0.0, "change_in_the_work_function_eV": -0.37, "adatom's_rough_share_of_the_motion_along_the_path": 0.98, "atoms_around_the_adatom_A": "Pd 0.00 0.00 0.00; Ta -1.49 -0.45 -2.03; Ta 1.14 1.06 -2.03; Ta 1.08 -1.86 -1.99; Ta -1.45 2.51 -2.01; N -0.61 1.05 -3.48; N 1.94 -0.41 -3.50; N -0.61 -1.89 -3.50; Ta 3.64 -0.42 -2.03; Ta -1.46 -3.36 -2.03"}, "other site 1": {"energy_over_the_lowest_site_eV": 0.37, "nearest_neighbours_A": "3 Ta at 2.64", "height_over_the_clean_slab's_outermost_atom_A": 2.03, "most_displaced_atom_of_the_slab": "Ta, by 0.03 Å", "adatom's_Bader_charge_e": -0.71, "adatom's_Hirshfeld_moment_muB": 0.0, "change_in_the_work_function_eV": -0.36, "atoms_around_the_adatom_A": "Pd 0.00 0.00 0.00; Ta -1.71 0.00 -2.01; Ta 0.86 1.48 -2.01; Ta 0.86 -1.48 -2.01; N -0.85 1.47 -3.49; N -0.85 -1.47 -3.49; N 1.70 0.00 -3.49; Ta -1.70 2.94 -2.02; Ta -1.70 -2.94 -2.02; Ta 3.40 0.00 -2.02"}}, "clean_surface": {"work_function_eV": {"rev-vdW-DF2": 5.22, "r²SCAN+rVV10": 5.22, "RPBE": 4.92}, "top_layer's_d_band_centre_from_the_Fermi_level_eV": {"rev-vdW-DF2": {"Ta": 1.27}}, "largest_Hirshfeld_moment_of_an_atom_muB": {"rev-vdW-DF2": 0.0, "r²SCAN+rVV10": 0.32, "RPBE": 0.0}}, "free_atom": {"moment_muB": {"rev-vdW-DF2": 0.0, "r²SCAN+rVV10": 0.0, "RPBE": 0.0}}, "notes_on_the_results": {"doubts": ["For the clean slab, the program warned in r²SCAN+rVV10 that a lower magnetic order may exist.", "For the saddle of the hop and clean slab, the program warned in r²SCAN+rVV10 that it couldn't confirm the electronic state as the lowest.", "The clean slab is magnetic in r²SCAN+rVV10 (up to 0.32 μB on an atom), but not in rev-vdW-DF2 and RPBE. That magnetism may be an error of the functional, which its values then carry."]}, "run_times": ["r²SCAN+rVV10 relaxation of a clean slab (84 atoms): 3,736 s on 16 vCPUs (AMD EPYC).", "rev-vdW-DF2 relaxation of a clean slab, 2 runs (84 atoms): 76 to 416 s each on 16 vCPUs (AMD EPYC).", "search for sites and paths on the learned potential PET-MAD-S v1.6.0 (85 atoms): 80 s on 8 vCPUs (Intel Xeon).", "rev-vdW-DF2 single points that steer the search in the DFT code, 3 runs (85 atoms): 85 to 506 s each on 16 vCPUs (AMD EPYC).", "search for sites and paths on the learned potential PET-OMAD-S v1.0.0, corrected to the DFT points so far, 3 runs (85 atoms): 100 to 257 s each on 8 vCPUs (AMD EPYC).", "rev-vdW-DF2 points that settle a minimum, and its search for lower states, in the DFT code, 2 runs (85 atoms): 682 to 732 s each on 16 vCPUs (AMD EPYC).", "rev-vdW-DF2 points that settle a saddle, and its search for lower states, in the DFT code (85 atoms): 2,639 s on 16 vCPUs (Intel Xeon).", "rev-vdW-DF2 single point of a clean slab, with the search for lower states, in the DFT code (84 atoms): 363 s on 16 vCPUs (AMD EPYC).", "rev-vdW-DF2 states of a free atom in the DFT code (1 atoms): 38 s on 8 vCPUs (AMD EPYC).", "rev-vdW-DF2 single points for the adatom's vibrations in the DFT code, 2 runs (85 atoms): 502 to 518 s each on 16 vCPUs (Intel Xeon).", "r²SCAN+rVV10 single point of a clean slab, with the search for lower states, in the DFT code (84 atoms): 2,567 s on 16 vCPUs (AMD EPYC).", "r²SCAN+rVV10 states of a free atom in the DFT code (1 atoms): 108 s on 8 vCPUs (AMD EPYC).", "r²SCAN+rVV10 points that settle a minimum, and its search for lower states, in the DFT code (85 atoms): 5,696 s on 16 vCPUs (AMD EPYC).", "r²SCAN+rVV10 points that settle a saddle, and its search for lower states, in the DFT code (85 atoms): 7,799 s on 16 vCPUs (AMD EPYC).", "RPBE relaxation of a clean slab, 2 runs (84 atoms): 134 to 441 s each on 16 vCPUs (AMD EPYC).", "RPBE single point of a clean slab, with the search for lower states, in the DFT code (84 atoms): 514 s on 16 vCPUs (AMD EPYC).", "RPBE states of a free atom in the DFT code (1 atoms): 17 s on 8 vCPUs (AMD EPYC).", "RPBE points that settle a minimum, and its search for lower states, in the DFT code (85 atoms): 794 s on 16 vCPUs (AMD EPYC).", "RPBE points that settle a saddle, and its search for lower states, in the DFT code (85 atoms): 6,313 s on 16 vCPUs (Intel Xeon)."]}